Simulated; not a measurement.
{"series": "Core levels after adsorption of RuO4 on Ru(0001)", "what_changes": "how the surface is ended", "about": "These values are gathered from the members' own records, and the series may have further members that aren't given here. A pair of members is compared in the methods that have both. The methods disagree on it if two put it in opposite orders, each by more than any stated margin, and it's otherwise too close to tell if one is within that margin. Signs are counted likewise. A percentage is null where the mean size is within the margin. Agreement between methods doesn't show that they're right.", "quantities": [{"quantity": "Ru 3d5/2 binding energy from the Fermi level, in eV", "methods_and_checks": ["Plane-wave PAW DFT in VASP 6.6.1, as the difference of total energies with and without a core hole, corrected on a surface for the hole's periodic images. Each functional takes the same structure, which r²SCAN+rVV10 in our DFT code relaxed, mostly from a learned potential's proposal. Each element's binding energies are tied to one measured line, so the functionals' agreement on their size shows little, and it's their changes between members that test them. The runs have a frozen core, and on our test molecules r²SCAN's 2p shifts of Al, Si, P and S were on average 6 to 7% larger than all-electron PySCF's, by up to 0.6 eV, and some metals' were off by as large a share or more. A small shift whose initial- and final-state parts nearly cancel can be off by a larger one. A member with unlike atoms of an element gives the sort that its note names. Unless the quantity names an element, that atom can be of another element from one member to the next, as the one that binds comes first. Outside metals each face has its own zero, its vacuum level, so a change of binding energy between faces includes that of their potentials, and spectra wouldn't show it as it stands. Members can differ in their site and coverage, and their own records have the known errors."], "members": [{"member": "bare Ru(0001)", "note": "3d5/2 of Ru in RuO4, bonded to 4 O, and to Ru of the surface; its own record has a doubt; its sort is unchecked against measurements", "r²SCAN": 281.36, "RPBE": 281.19, "PBEsol": 281.17}, {"member": "Ru(0001), with a full layer of H in fcc hollows", "note": "3d5/2 of Ru in RuO4, bonded to 4 O; its sort is unchecked against measurements", "r²SCAN": 282.99, "RPBE": 282.69, "PBEsol": 282.61}, {"member": "Ru(0001), with a quarter layer of O in hcp hollows (2×2)", "note": "3d5/2 of Ru in RuO4, bonded to 4 O; its own record has a doubt; its sort is unchecked against measurements", "r²SCAN": 281.41, "RPBE": 281.18, "PBEsol": 281.14}], "agreement": {"margin": 0.1, "all methods": {"on_each_member's_sign": {"agree": 3, "disagree": 0}, "on_each_pair's_order": {"agree": 2, "disagree": 0, "too_close_to_tell": 1}}, "RPBE against r²SCAN": {"on_each_member's_sign": {"agree": 3, "disagree": 0}, "on_each_pair's_order": {"agree": 2, "disagree": 0, "too_close_to_tell": 1}, "mean_difference": -0.233, "mean_absolute_difference_as_percent_of_the_mean_size": 0.1, "mean_absolute_difference_in_changes_between_members_as_percent_of_their_mean_size": 8.0}, "PBEsol against r²SCAN": {"on_each_member's_sign": {"agree": 3, "disagree": 0}, "on_each_pair's_order": {"agree": 2, "disagree": 0, "too_close_to_tell": 1}, "mean_difference": -0.28, "mean_absolute_difference_as_percent_of_the_mean_size": 0.1, "mean_absolute_difference_in_changes_between_members_as_percent_of_their_mean_size": 11.7}}}, {"quantity": "shift from free RuO4's Ru bonded to 4 O, in eV", "methods_and_checks": ["Plane-wave PAW DFT in VASP 6.6.1, as the difference of total energies with and without a core hole, corrected on a surface for the hole's periodic images. Each functional takes the same structure, which r²SCAN+rVV10 in our DFT code relaxed, mostly from a learned potential's proposal. Each element's binding energies are tied to one measured line, so the functionals' agreement on their size shows little, and it's their changes between members that test them. The runs have a frozen core, and on our test molecules r²SCAN's 2p shifts of Al, Si, P and S were on average 6 to 7% larger than all-electron PySCF's, by up to 0.6 eV, and some metals' were off by as large a share or more. A small shift whose initial- and final-state parts nearly cancel can be off by a larger one. A member with unlike atoms of an element gives the sort that its note names. Unless the quantity names an element, that atom can be of another element from one member to the next, as the one that binds comes first. Outside metals each face has its own zero, its vacuum level, so a change of binding energy between faces includes that of their potentials, and spectra wouldn't show it as it stands. Members can differ in their site and coverage, and their own records have the known errors."], "members": [{"member": "bare Ru(0001)", "note": "3d5/2 of Ru in RuO4, bonded to 4 O, and to Ru of the surface; counted from free RuO4's Ru bonded to 4 O; its own record has a doubt; its sort is unchecked against measurements", "r²SCAN": -9.24, "RPBE": -8.82, "PBEsol": -8.5}, {"member": "Ru(0001), with a full layer of H in fcc hollows", "note": "3d5/2 of Ru in RuO4, bonded to 4 O; counted from free RuO4's Ru bonded to 4 O; its sort is unchecked against measurements", "r²SCAN": -7.66, "RPBE": -7.36, "PBEsol": -7.2}, {"member": "Ru(0001), with a quarter layer of O in hcp hollows (2×2)", "note": "3d5/2 of Ru in RuO4, bonded to 4 O; counted from free RuO4's Ru bonded to 4 O; its own record has a doubt; its sort is unchecked against measurements", "r²SCAN": -9.03, "RPBE": -8.68, "PBEsol": -8.4}], "agreement": {"margin": 0.1, "all methods": {"on_each_member's_sign": {"agree": 3, "disagree": 0}, "on_each_pair's_order": {"agree": 2, "disagree": 0, "too_close_to_tell": 1}}, "RPBE against r²SCAN": {"on_each_member's_sign": {"agree": 3, "disagree": 0}, "on_each_pair's_order": {"agree": 3, "disagree": 0}, "mean_difference": 0.357, "mean_absolute_difference_as_percent_of_the_mean_size": 4.1, "mean_absolute_difference_in_changes_between_members_as_percent_of_their_mean_size": 7.6}, "PBEsol against r²SCAN": {"on_each_member's_sign": {"agree": 3, "disagree": 0}, "on_each_pair's_order": {"agree": 2, "disagree": 0, "too_close_to_tell": 1}, "mean_difference": 0.61, "mean_absolute_difference_as_percent_of_the_mean_size": 7.1, "mean_absolute_difference_in_changes_between_members_as_percent_of_their_mean_size": 17.7}}}, {"quantity": "O 1s binding energy from the Fermi level, in eV", "methods_and_checks": ["Plane-wave PAW DFT in VASP 6.6.1, as the difference of total energies with and without a core hole, corrected on a surface for the hole's periodic images. Each functional takes the same structure, which r²SCAN+rVV10 in our DFT code relaxed, mostly from a learned potential's proposal. Each element's binding energies are tied to one measured line, so the functionals' agreement on their size shows little, and it's their changes between members that test them. The runs have a frozen core, and on our test molecules r²SCAN's 2p shifts of Al, Si, P and S were on average 6 to 7% larger than all-electron PySCF's, by up to 0.6 eV, and some metals' were off by as large a share or more. A small shift whose initial- and final-state parts nearly cancel can be off by a larger one. A member with unlike atoms of an element gives the sort that its note names. Unless the quantity names an element, that atom can be of another element from one member to the next, as the one that binds comes first. Outside metals each face has its own zero, its vacuum level, so a change of binding energy between faces includes that of their potentials, and spectra wouldn't show it as it stands. Members can differ in their site and coverage, and their own records have the known errors."], "members": [{"member": "bare Ru(0001)", "note": "1s of O in RuO4, bonded to Ru, and to 3 Ru of the surface; its own record has a doubt; its sort is unchecked against measurements", "r²SCAN": 530.39, "RPBE": 530.49, "PBEsol": 530.74}, {"member": "Ru(0001), with a full layer of H in fcc hollows", "note": "1s of O in RuO4, bonded to Ru, and to 3 Ru of the surface; its sort is unchecked against measurements", "r²SCAN": 530.59, "RPBE": 530.67, "PBEsol": 530.95}, {"member": "Ru(0001), with a quarter layer of O in hcp hollows (2×2)", "note": "1s of O in RuO4, bonded to Ru, and to 3 Ru of the surface; its own record has a doubt; its sort is unchecked against measurements", "r²SCAN": 530.29, "RPBE": 530.41, "PBEsol": 530.68}], "agreement": {"margin": 0.1, "all methods": {"on_each_member's_sign": {"agree": 3, "disagree": 0}, "on_each_pair's_order": {"agree": 2, "disagree": 0, "too_close_to_tell": 1}}, "RPBE against r²SCAN": {"on_each_member's_sign": {"agree": 3, "disagree": 0}, "on_each_pair's_order": {"agree": 2, "disagree": 0, "too_close_to_tell": 1}, "mean_difference": 0.1, "mean_absolute_difference_as_percent_of_the_mean_size": 0.0, "mean_absolute_difference_in_changes_between_members_as_percent_of_their_mean_size": 13.3}, "PBEsol against r²SCAN": {"on_each_member's_sign": {"agree": 3, "disagree": 0}, "on_each_pair's_order": {"agree": 2, "disagree": 0, "too_close_to_tell": 1}, "mean_difference": 0.367, "mean_absolute_difference_as_percent_of_the_mean_size": 0.1, "mean_absolute_difference_in_changes_between_members_as_percent_of_their_mean_size": 13.3}}}, {"quantity": "shift from free RuO4's O bonded to Ru, in eV", "methods_and_checks": ["Plane-wave PAW DFT in VASP 6.6.1, as the difference of total energies with and without a core hole, corrected on a surface for the hole's periodic images. Each functional takes the same structure, which r²SCAN+rVV10 in our DFT code relaxed, mostly from a learned potential's proposal. Each element's binding energies are tied to one measured line, so the functionals' agreement on their size shows little, and it's their changes between members that test them. The runs have a frozen core, and on our test molecules r²SCAN's 2p shifts of Al, Si, P and S were on average 6 to 7% larger than all-electron PySCF's, by up to 0.6 eV, and some metals' were off by as large a share or more. A small shift whose initial- and final-state parts nearly cancel can be off by a larger one. A member with unlike atoms of an element gives the sort that its note names. Unless the quantity names an element, that atom can be of another element from one member to the next, as the one that binds comes first. Outside metals each face has its own zero, its vacuum level, so a change of binding energy between faces includes that of their potentials, and spectra wouldn't show it as it stands. Members can differ in their site and coverage, and their own records have the known errors."], "members": [{"member": "bare Ru(0001)", "note": "1s of O in RuO4, bonded to Ru, and to 3 Ru of the surface; counted from free RuO4's O bonded to Ru; its own record has a doubt; its sort is unchecked against measurements", "r²SCAN": -3.87, "RPBE": -3.79, "PBEsol": -3.49}, {"member": "Ru(0001), with a full layer of H in fcc hollows", "note": "1s of O in RuO4, bonded to Ru, and to 3 Ru of the surface; counted from free RuO4's O bonded to Ru; its sort is unchecked against measurements", "r²SCAN": -3.72, "RPBE": -3.64, "PBEsol": -3.44}, {"member": "Ru(0001), with a quarter layer of O in hcp hollows (2×2)", "note": "1s of O in RuO4, bonded to Ru, and to 3 Ru of the surface; counted from free RuO4's O bonded to Ru; its own record has a doubt; its sort is unchecked against measurements", "r²SCAN": -3.82, "RPBE": -3.73, "PBEsol": -3.44}], "agreement": {"margin": 0.1, "all methods": {"on_each_member's_sign": {"agree": 3, "disagree": 0}, "on_each_pair's_order": {"agree": 0, "disagree": 0, "too_close_to_tell": 3}}, "RPBE against r²SCAN": {"on_each_member's_sign": {"agree": 3, "disagree": 0}, "on_each_pair's_order": {"agree": 1, "disagree": 0, "too_close_to_tell": 2}, "mean_difference": 0.0833, "mean_absolute_difference_as_percent_of_the_mean_size": 2.2, "mean_absolute_difference_in_changes_between_members_as_percent_of_their_mean_size": null}, "PBEsol against r²SCAN": {"on_each_member's_sign": {"agree": 3, "disagree": 0}, "on_each_pair's_order": {"agree": 0, "disagree": 0, "too_close_to_tell": 3}, "mean_difference": 0.347, "mean_absolute_difference_as_percent_of_the_mean_size": 9.1, "mean_absolute_difference_in_changes_between_members_as_percent_of_their_mean_size": null}}}, {"quantity": "shift from the substrate's own line, of a surface atom that the species has changed, in eV", "methods_and_checks": ["Plane-wave PAW DFT in VASP 6.6.1, as the difference of total energies with and without a core hole, corrected on a surface for the hole's periodic images. Each functional takes the same structure, which r²SCAN+rVV10 in our DFT code relaxed, mostly from a learned potential's proposal. Each element's binding energies are tied to one measured line, so the functionals' agreement on their size shows little, and it's their changes between members that test them. The runs have a frozen core, and on our test molecules r²SCAN's 2p shifts of Al, Si, P and S were on average 6 to 7% larger than all-electron PySCF's, by up to 0.6 eV, and some metals' were off by as large a share or more. A small shift whose initial- and final-state parts nearly cancel can be off by a larger one. A member with unlike atoms of an element gives the sort that its note names. Unless the quantity names an element, that atom can be of another element from one member to the next, as the one that binds comes first. Outside metals each face has its own zero, its vacuum level, so a change of binding energy between faces includes that of their potentials, and spectra wouldn't show it as it stands. Members can differ in their site and coverage, and their own records have the known errors."], "members": [{"member": "bare Ru(0001)", "note": "3d5/2 of surface Ru bonded to 9 Ru, and to 2 O of the species; its own record has a doubt; its sort is unchecked against measurements", "r²SCAN": 0.24, "RPBE": 0.23, "PBEsol": 0.23}, {"member": "Ru(0001), with a full layer of H in fcc hollows", "note": "3d5/2 of surface Ru bonded to 2 H and 9 Ru, and to O of the species; its sort is unchecked against measurements", "r²SCAN": -0.04, "RPBE": -0.04, "PBEsol": -0.06}, {"member": "Ru(0001), with a quarter layer of O in hcp hollows (2×2)", "note": "3d5/2 of surface Ru bonded to O and 9 Ru, and to O of the species; its own record has a doubt; its sort is unchecked against measurements", "r²SCAN": 0.26, "RPBE": 0.24, "PBEsol": 0.24}], "agreement": {"margin": 0.1, "all methods": {"on_each_member's_sign": {"agree": 2, "disagree": 0, "too_close_to_tell": 1}, "on_each_pair's_order": {"agree": 2, "disagree": 0, "too_close_to_tell": 1}}, "RPBE against r²SCAN": {"on_each_member's_sign": {"agree": 2, "disagree": 0, "too_close_to_tell": 1}, "on_each_pair's_order": {"agree": 2, "disagree": 0, "too_close_to_tell": 1}, "mean_difference": -0.01, "mean_absolute_difference_as_percent_of_the_mean_size": 5.6, "mean_absolute_difference_in_changes_between_members_as_percent_of_their_mean_size": 6.7}, "PBEsol against r²SCAN": {"on_each_member's_sign": {"agree": 2, "disagree": 0, "too_close_to_tell": 1}, "on_each_pair's_order": {"agree": 2, "disagree": 0, "too_close_to_tell": 1}, "mean_difference": -0.0167, "mean_absolute_difference_as_percent_of_the_mean_size": 9.3, "mean_absolute_difference_in_changes_between_members_as_percent_of_their_mean_size": 3.3}}}]}